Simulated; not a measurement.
{"property": "adsorption energy", "adsorbate": "tBuCOOH", "adsorbate_name": "pivalic acid", "adsorbate_formula": "C5H10O2", "surface": "bare α-MoO₃(010)", "series": ["Adsorption of the carboxylic acids, RCOOH, on bare α-MoO₃(010), changing the group R", "Adsorption of tBuCOOH on bare oxides, changing the oxide"], "definition": "The energy of the slab with one adsorbate, less those of the relaxed clean slab and the free adsorbate, so that a negative one means binding. It has no zero-point, thermal or spin–orbit term.", "method": "Plane-wave PAW DFT, with a dipole correction and Gaussian smearing of 0.01 eV, extrapolated to none. r²SCAN+rVV10 relaxed the slabs at a cutoff of 570 eV with a shifted 2×2 mesh. rev-vdW-DF2, RPBE-D3, HSE06-D3 and ωB97M-V are self-consistent single points on those structures, at 510 eV (570 for ωB97M-V). D3 is the dftd3 library's, with zero damping for RPBE and Becke–Johnson damping for HSE06. The free adsorbate is in a box, at Γ, relaxed from a conformer that the learned potential OrbMol chose. The DFT code's cutoffs are the middle of a smooth edge, and its single points have its search for lower electronic states. The slab's runs have no spin, and that with the adsorbate was tested for a magnetic state.", "slab": "The slab was cut from the bulk crystal, with one double layer of octahedra, of which the lower Mo and two in three of their O are held. Its cell has 54 O and 18 Mo, and one adsorbate on one side, which is 0.77 per nm².", "search": "The learned potential PET-MAD with D3 and another learned potential proposed poses from 240 starts and 48 further moves. DFT took a few steps in 10 trials, and went on to relax 5. The search was for the whole molecule, and didn't look for its reactions, whose products may lie much lower. Starts were put in contact, so a barrier may lie between the gas and a structure here.", "known_errors": "Against 25 measured energies of small molecules on bare MgO, TiO₂ and ZnO, r²SCAN+rVV10 passed our check. It missed them by 0.12 eV on average (20% of their mean), always binding too strongly, and changes between like cases by 0.08 eV (23%). The other methods' errors in the energies were 9% in rev-vdW-DF2, 17% in RPBE-D3, 24% in HSE06-D3 and 19% in ωB97M-V. In 76 adsorptions of molecules on silicon and, less often, its oxide and nitride, mostly weak ones, the mean differences from our values corrected to CCSD(T) were 8% (0.05 eV) for r²SCAN+rVV10, 10% for rev-vdW-DF2, 12% for ωB97M-V, 15% for RPBE-D3 and 17% for HSE06-D3. In 70 random cases, two searches that were at least as thorough as this one differed by over 0.05 eV in five (by up to 1.2 eV, or about 50%), and in a sixth only one of them found a minimum with the molecule whole. So a lower structure is missed in a few per cent or more. In 25 cases, 1.3 to 2 times the area moved the energy by 0.02 eV on average (1%), and 0.19 at most. In 27 cases on nine crystalline faces, a slab half as thick again moved it by 0.01 eV on average (1%) and 0.08 at most, but on rutile TiO₂(110) the thickness moved it by up to 0.3 eV (12%).", "notes": ["The face's indices are those of the setting Pbnm. The slab is one sheet, which is too thin for a step that removes Mo."], "adsorption_energy_eV": {"r²SCAN+rVV10": -0.57, "rev-vdW-DF2": -0.44, "RPBE-D3": -0.41, "HSE06-D3": -0.51, "ωB97M-V": -0.55}, "agreement": "The 5 functionals agree on the sign. They span 0.16 eV, or 28% of r²SCAN+rVV10's value.", "log10_of_the_desorption_rate_per_s": {"about": "Only an estimate, which takes the binding energy for the barrier. Its prefactor of 1e16 per second is assumed, and could be off by two or three powers of ten. Each 0.1 eV of error in the energy is about another, and r²SCAN+rVV10 mostly binds too strongly, so the true rate is probably higher, and may lie outside the range. A reaction may come first.", "150 °C": {"r²SCAN+rVV10": 9, "range_over_the_functionals": [9, 11]}, "300 °C": {"r²SCAN+rVV10": 11, "range_over_the_functionals": [11, 12]}}, "in_r²SCAN+rVV10": {"geometry": {"about": "A bond here is a distance within 0.4 Å of the sum of two covalent radii, or 0.3 Å with H.", "binding": "No atom of it is within bonding distance of the surface. It donates 1 hydrogen bond.", "hydrogen_bonds_ang": [{"adsorbate O–H···O": 1.9}], "height_of_its_lowest_O_over_the_outermost_O_ang": 0.74, "its_most_changed_bonds_free_and_adsorbed_ang": {"C–O": [[1.357, 1.338], [1.205, 1.216]], "C–C": [[1.525, 1.539], [1.535, 1.528], [1.535, 1.531], [1.519, 1.521]]}, "largest_move_in_the_slab_but_for_H_ang": {"O": 0.18}, "shortest_distance_to_its_periodic_images_ang": 6.9}, "parts_of_the_energy_eV": {"straining_the_slab": 0.06, "straining_the_adsorbate": 0.04, "joining_the_two_in_those_shapes": -0.67}, "rVV10's_term_within_the_whole_eV": -0.3, "bader_charges_e": {"net_on_the_adsorbate's_atoms": 0.03, "at_its_closest_bonds_before_and_after": {"adsorbate H (which had bonds to 1 O)": [0.59, 0.62], "surface O (which had bonds to 1 Mo)": [-0.7, -0.76]}}, "dipole_of_the_free_adsorbate_debye": 1.76, "shift_of_the_vacuum_level_on_adsorption_eV": -0.43, "structure": {"about": "In Å, from the slab's nearest atom, with z along the outward normal.", "cell_ang": [[11.036, 0.0, 0.0], [0.0, 11.71, 0.0], [0.0, 0.0, 27.0]], "adsorbate": ["C 2.37 -1.89 4.39", "C 2.73 -2.48 3.03", "C 2.51 -4.00 3.04", "C 4.19 -2.15 2.69", "C 1.85 -1.93 1.92", "O 2.09 -2.03 0.73", "O 0.73 -1.35 2.36", "H 1.35 -2.14 4.68", "H 2.47 -0.80 4.40", "H 3.05 -2.30 5.14", "H 3.14 -4.44 3.81", "H 1.47 -4.24 3.26", "H 2.78 -4.44 2.08", "H 4.36 -1.08 2.69", "H 4.84 -2.61 3.44", "H 4.47 -2.55 1.71", "H 0.25 -1.01 1.58"], "nearest_atoms_of_the_slab": ["O 0.00 0.00 0.00", "O 3.94 -4.08 -0.03", "O 3.90 0.05 0.03", "O 0.05 -3.99 0.01", "O 3.84 -2.06 -1.81", "O 0.11 -2.06 -1.85", "O 1.97 -0.20 -2.14", "Mo 0.12 0.11 -1.67", "Mo 3.82 -3.80 -1.66", "Mo 0.13 -3.79 -1.64", "O 1.97 -4.08 -2.16", "Mo 3.82 0.11 -1.63", "O 7.48 -3.96 -0.02"]}}, "orbital_levels_from_the_vacuum_eV": {"about": "A thin slab's edges differ from a thick crystal's, and may be those of either face. An empty level within 1.2 eV of the vacuum is left out.", "r²SCAN+rVV10": {"clean_slab_over_the_whole_zone": {"highest_filled": -8.9, "lowest_empty": -6.58}, "free_adsorbate": {"highest_filled": -6.61}, "clean_slab_on_the_mesh": {"highest_filled": -9.01, "lowest_empty": -6.4}, "with_the_adsorbate_on_the_mesh": {"highest_filled": -6.82, "lowest_empty": -5.96, "shares_of_those_on_the_adsorbate": [0.97, 0.0]}}, "HSE06": {"clean_slab_over_the_whole_zone": {"highest_filled": -9.62, "lowest_empty": -6.35}, "free_adsorbate": {"highest_filled": -7.54}, "clean_slab_on_the_mesh": {"highest_filled": -9.74, "lowest_empty": -6.15}, "with_the_adsorbate_on_the_mesh": {"highest_filled": -7.66, "lowest_empty": -5.74, "shares_of_those_on_the_adsorbate": [0.97, 0.0]}}}, "runs_below": "They are those on the slab with its adsorbate, and any that ran out of memory. The references' had like inputs, and are left out with their warnings. The first steps were stopped after six on purpose, which the DFT code can call a failure.", "run_times": ["relaxations with a learned potential, and not DFT (89 atoms): 43 s on one shared H100.", "search for poses with the learned potential PET-MAD-S 1.6.0 and D3 (89 atoms): 828 s on 16 vCPUs (Intel Xeon).", "r²SCAN+rVV10 first steps from several poses in the DFT code, 3 runs (89 atoms): 290 to 733 s each on 8 vCPUs (AMD EPYC).", "r²SCAN+rVV10 relaxation, 5 runs (89 atoms): 369 to 2,002 s each on 8 vCPUs (AMD EPYC, Intel Xeon).", "r²SCAN+rVV10 single point, 2 runs (89 atoms): 741 to 879 s each on 8 vCPUs (AMD EPYC).", "rev-vdW-DF2 and RPBE single points (89 atoms): 81 s on 8 vCPUs (AMD EPYC).", "HSE06 single point (89 atoms): 4,782 s on 8 vCPUs (Intel Xeon).", "run in the DFT code that needed more memory: 874 s on 8 vCPUs (AMD EPYC).", "ωB97M-V single point (89 atoms): 3,080 s on 16 vCPUs (Intel Xeon)."]}